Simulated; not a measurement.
{"formula": "Y4Ru3Pt", "space_group": "P4/mmm", "property": "relaxed structure and formation energy", "method": {"name": "r²SCAN", "program": "dft", "known_error": "On alloys and other crystals with few anions or none in our tests, it missed measured formation enthalpies by 0.05 eV per atom and volumes by 1.5% on average. Its competing phases and elements may have used any of our builds. Put on one zero, their energies agreed within 0.13 meV per atom in nine of ten, but about one magnetic run in fifty ended in another state."}, "notes": ["A learned potential took the relaxation's first steps, and DFT finished it. No distortion of lower symmetry was looked for, except any that an order of spins or orbitals brings, so the crystal may be unstable against one.", "The values with spin–orbit coupling rest on a further run, with no atom moved. All the others leave it out.", "The hull is built from a list of measured and predicted phases of these elements, in the same method. Most of those were relaxed by a learned potential and then loosely by DFT, which in a few left the potential's cell as it was.", "In our tests the cohesive energies of 22 transition metals missed by 0.4 eV per atom on average, and a compound carries its elements' errors in proportion.", "The states at the Fermi level are averaged over about 0.1 eV.", "A label such as Ru1 counts that element's sites, in the structure's order.", "The formation energy is relative to hcp Y (ferromagnetic in r²SCAN, unlike the real metal; the moments lower that metal by about 40 meV per Y atom), hcp Ru and fcc Pt."], "values": {"formation_energy_eV_per_atom": -0.566, "energy_above_hull_meV_per_atom": 21, "cohesive_energy_eV_per_atom": 5.7, "band_gap_eV": 0.0, "states_at_fermi_level_per_eV_per_atom": 0.48, "unenhanced_sommerfeld_coefficient_mJ_per_K2_per_mol_of_atoms": 1.12, "density_g_per_cm3": 8.93, "volume_Å3_per_atom": 19.85, "magnetic_order": "none", "formation_energy_with_spin_orbit_eV_per_atom": -0.558, "band_gap_with_spin_orbit_eV": 0.0, "states_at_fermi_level_with_spin_orbit_per_eV_per_atom": 0.47, "dimensions_of_bonding": 3, "is_polar": false, "nearest_neighbours_Å": {"Y–Ru": 2.94, "Y–Pt": 2.97}, "neighbours": {"Y": "6 Ru (4 at 2.94 and 2 at 2.97 Å), 2 Pt at 2.97 Å and 6 Y (1 at 3.36, 4 at 3.41 and 1 at 3.47 Å)", "Ru1": "8 Y at 2.94 Å and 6 Ru at 3.41 Å", "Ru2": "8 Y at 2.97 Å, 4 Pt at 3.41 Å and 2 Ru at 3.41 Å", "Ru3": "8 Y at 2.94 Å, 4 Ru at 3.41 Å and 2 Pt at 3.41 Å", "Pt": "8 Y at 2.97 Å and 6 Ru at 3.41 Å"}, "lowest_mixture_of_other_formulas": [{"formula": "Y2RuPt", "space_group": "P4/mmm", "share_of_atoms": 0.5, "formation_energy_eV_per_atom": -0.85, "structure_is_from": "Alexandria"}, {"formula": "Y3Ru2", "space_group": "I4/mmm", "share_of_atoms": 0.312, "formation_energy_eV_per_atom": -0.331, "structure_is_by_analogy": true}, {"formula": "YRu2", "space_group": "P6_3/mmc", "share_of_atoms": 0.188, "formation_energy_eV_per_atom": -0.314, "structure_is_from": "the Materials Project"}], "energy_above_that_mixture_meV_per_atom": 21}, "structure": {"cell": {"a": 4.823, "c": 6.827}, "sites": [["Y", "4i", 0, 0.5, 0.2458], ["Ru", "1a", 0, 0, 0], ["Ru", "1b", 0, 0, 0.5], ["Ru", "1c", 0.5, 0.5, 0], ["Pt", "1d", 0.5, 0.5, 0.5]], "relaxed_in": "r²SCAN", "before_relaxation": {"source": "a calculated one from the Alexandria database", "space_group": "P4/mmm", "cell": {"a": 4.857, "c": 6.841}, "sites": [["Y", "4i", 0, 0.5, 0.2452], ["Ru", "1a", 0, 0, 0], ["Ru", "1b", 0, 0, 0.5], ["Ru", "1c", 0.5, 0.5, 0], ["Pt", "1d", 0.5, 0.5, 0.5]]}}, "notes_on_the_results": {"notes": ["Another structure of this formula, one built by analogy with a form of Ru₃PtGa₄, in space group Pmmm, lies 6 meV per atom below the crystal. That structure has a formation energy of −0.572 eV per atom and 19.9 Å³ per atom, and is listed with 8 atoms in its primitive cell. On its own mesh of k-points, that structure's gap is zero in r²SCAN.", "No lower state came from starting with parallel or opposed spins."]}, "run_times": {"relaxation_and_ground_state": ["The learned potential PET-MAD, first guess at the structure, which DFT may not use (8 atoms): 12 s on 4 vCPUs (AMD EPYC).", "r²SCAN single point, 11 runs: from 7 s (8 atoms, 250 k-points, light settings) to 24 s (16 atoms, 100 k-points, spin-polarised, light settings) on 4 vCPUs, summing to 2.6 min.", "r²SCAN single point (16 atoms, 96 k-points, spin-polarised, light settings): 12 s on 16 vCPUs (AMD EPYC).", "r²SCAN relaxation (8 atoms, 256 k-points, 4 steps): 17 s on 4 vCPUs (AMD EPYC).", "r²SCAN relaxation (8 atoms, 500 k-points, 4 steps): 9 s on 16 vCPUs (AMD EPYC).", "r²SCAN single point with band energies (8 atoms, 256 k-points, bands at 149 k-points): 13 s on 4 vCPUs (AMD EPYC).", "r²SCAN single point with density of states (8 atoms, 108 k-points, 864-point k-mesh for the density of states): 15 s on 4 vCPUs (AMD EPYC).", "r²SCAN+SOC single point with density of states (8 atoms, 108 k-points, 864-point k-mesh for the density of states): 12 s on 16 vCPUs (AMD EPYC).", "Together these used 23 vCPU-minutes."]}}